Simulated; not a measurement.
{"formula": "K2CuIn3Se6", "space_group": "C2/c", "property": "relaxed structure and ground state", "method": {"name": "PBE", "program": "dft", "in_general": "The crystal is relaxed with density functional theory in a plane-wave PAW code, using PBE, a GGA functional, with spin. DFT starts from a learned potential's guess (PET-MAD or PET-OMat) where that lies near the starting structure, and from the starting structure too where the guess goes far. A few collinear magnetic orders are tried wherever a moment survives, and the relaxation keeps the starting symmetry unless such an order lowers it. All this is at 0 K, for perfectly ordered crystals, without zero-point energy, spin–orbit coupling, a Hubbard U or long-range dispersion forces."}, "values": {"volume_Å3_per_atom": 30.7, "density_g_per_cm3": 4.33, "formation_energy_eV_per_atom": -0.759, "band_gap_eV": 0.66, "least_direct_gap_eV": 0.66, "magnetic_order": "none"}, "structure": {"cell": {"a": 11.677, "b": 11.695, "c": 21.79, "beta": 97.89}, "sites": [["K", "8f", 0.058, 0.1655, 0.0808], ["K", "8f", 0.1447, 0.4623, 0.4192], ["Cu", "8f", 0.2498, 0.186, 0.75], ["In", "4e", 0, 0.0616, 0.25], ["In", "4e", 0, 0.566, 0.25], ["In", "8f", 0.0348, 0.1863, 0.8835], ["In", "8f", 0.216, 0.4355, 0.6165], ["Se", "8f", 0.059, 0.3234, 0.5418], ["Se", "8f", 0.1049, 0.423, 0.1808], ["Se", "8f", 0.1246, 0.0597, 0.6809], ["Se", "8f", 0.1398, 0.2053, 0.319], ["Se", "8f", 0.1606, 0.3131, 0.8189], ["Se", "8f", 0.1659, 0.0486, 0.9583]], "relaxed_in": "PBE", "starting_structure": "a measured one from the Crystallography Open Database", "before_relaxation": {"space_group": "C2/c", "cell": {"a": 11.445, "b": 11.495, "c": 21.263, "beta": 97.68}, "sites": [["K", "8f", 0.0791, 0.1844, 0.0826], ["K", "8f", 0.1632, 0.4406, 0.4174], ["Cu", "8f", 0.2488, 0.1874, 0.75], ["In", "4e", 0, 0.061, 0.25], ["In", "4e", 0, 0.5635, 0.25], ["In", "8f", 0.0342, 0.1876, 0.8851], ["In", "8f", 0.2164, 0.4371, 0.6147], ["Se", "8f", 0.0756, 0.309, 0.5404], ["Se", "8f", 0.1019, 0.4243, 0.1793], ["Se", "8f", 0.1211, 0.058, 0.6795], ["Se", "8f", 0.137, 0.2011, 0.3208], ["Se", "8f", 0.1568, 0.3178, 0.8204], ["Se", "8f", 0.1812, 0.0665, 0.9599]]}}, "measured": ["Measured at an unlisted temperature: a = 11.445 Å, b = 11.495 Å, c = 21.263 Å and β = 97.68° (Ma et al., Inorganic Chemistry, 2003; COD 4313155). The relaxed volume is 6.3% larger. In the measured cell, the relaxed fractional coordinates put the farthest atom 0.33 Å from its measured place. One K atom's nearest Cu in the measured crystal lies at 4.10 Å, and in the relaxed one those two lie 4.40 Å apart. Either the calculation or the measurement may be at fault, since published coordinates are often much less sure than the cell."], "notes_on_the_results": {"notes": ["Relaxed K₂CuIn₃Se₆: space group C2/c, 48 atoms in the primitive cell, 30.70 Å³ per atom, 4.33 g/cm³", "Neighbours: K1 and K2 have 7 Se at 3.38 to 3.71 Å. Cu has 4 Se (2 at 2.45 and 2 at 2.46 Å) [CuSe₄ tetrahedron, angles 105 to 118°]. In1 and In2 have 4 Se at 2.65 to 2.66 Å [InSe₄ tetrahedron, angles 102 to 115°]. In3 and In4 have 4 Se at 2.62 to 2.63 Å [InSe₄ tetrahedron, angles 104 to 116°]. Se1 and Se6 have 2 In at 2.63 Å (104° apart) and 3 K at 3.38 to 3.64 Å. Se2, Se3, Se4 and Se5 have 1 Cu at 2.45 to 2.46 Å, 2 In at 2.62 to 2.66 Å and 2 K at 3.42 to 3.71 Å.", "Formation energy: −0.759 eV per atom, from bcc K (space group Im-3m), fcc Cu (space group Fm-3m), tetragonal In (space group I4/mmm) and trigonal Se (space group P3_121).", "Magnetism: no moments survive from a start with parallel spins.", "Band gap (PBE): 0.66 eV, direct, at Γ."]}, "run_times": {"this_calculation": ["The learned potential PET-MAD, first guess at the structure, which DFT may not use (48 atoms): 8 s on 4 vCPUs (AMD EPYC).", "PBE single point, 3 runs (48 atoms): from 20 s (9 k-points, spin-polarised) to 64 s (36 k-points) on 16 vCPUs, summing to 2.1 min.", "PBE relaxation (48 atoms, 16 k-points, 8 steps): 40 s on 16 vCPUs (AMD EPYC).", "PBE single point with band energies, 2 runs (48 atoms, 18 k-points): 22 s (bands at 5 k-points) and 59 s (bands at 51 k-points) on 16 vCPUs (AMD EPYC).", "Together these used 66 vCPU-minutes."]}}